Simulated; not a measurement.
{"formula": "Sc4Os7Ge6", "space_group": "Im-3m", "property": "magnetic ground state among collinear orders", "method": {"name": "r²SCAN", "program": "dft", "known_error": "On metals with no moment on V to Ni or in an f shell in our tests, it told rightly whether a magnet has a net moment or is an antiferromagnet in 4 of 7, gave moments to 7 of 18 that have no magnetic order, and made weak magnets' moments several times too large. Its competing phases and elements may have used any of our builds. Put on one zero, their energies agreed within 0.13 meV per atom in nine of ten, but about one magnetic run in fifty ended in another state."}, "notes": ["The moments are spins alone, and a site's is that within a sphere whose radius is about 0.4 of its atom's shortest bond.", "A label such as Os2 counts that element's sites, in the structure's order.", "The values with spin–orbit coupling rest on a further run, with no atom moved and the spins started along c. All the others leave it out."], "caution": "Some of these results are doubtful; see the notes after them.", "structure": {"cell": {"a": 8.132}, "sites": [["Sc", "8c", 0.25, 0.25, 0.25], ["Os", "2a", 0, 0, 0], ["Os", "12d", 0.25, 0, 0.5], ["Ge", "12e", 0.3063, 0, 0]], "relaxed_in": "r²SCAN", "starting_structure": "a calculated one from the Materials Project"}, "values": {"magnetic_order": "ferromagnetic", "kind_of_order_is_decided_in_this_method": false, "net_moment_μB_per_formula_unit": 1.2, "magnetisation_T": 0.052, "site_moments_μB": {"Os2": 0.17}, "spin_polarisation_at_fermi_level_percent": -12, "with_spin_orbit": {"net_spin_moment_μB_per_formula_unit": 0.0}, "without_it_on_the_same_k_points": {"net_spin_moment_μB_per_formula_unit": 0.58}, "list_of_orders": [{"order": "parallel spins", "energy_meV_per_magnetic_atom": 0}, {"order": "no moments", "energy_meV_per_magnetic_atom": 2.0}]}, "ground_state": {"method": "r²SCAN", "program": "dft", "energy_above_hull_meV_per_atom": 29}, "notes_on_the_results": {"notes": ["By their coarse meshes of k-points, the list's energies can be several meV off.", "The polarisation is averaged over about 0.1 eV, and is negative since it favours the minority spin.", "The magnetic order is undecided, since the lowest states are too close to rank with confidence. One of them has no moments, and the values are for another. DFT often gives a metal weak moments that the real one lacks, so this one's may not be real.", "This is the lowest state found from ten collinear starts. The list's distances and energies, per magnetic atom, are from rougher runs with fewer k-points, on the structure relaxed from parallel spins. With the full k-points, and relaxed only where that promised a gain, the best other state lies 1.1 meV per magnetic atom higher. The atoms that count as magnetic here are 6/7 of the Os.", "Its states at the Fermi level have no value with spin–orbit coupling, since the ground state and the further runs with it and without it don't all have the same net moment, which may or may not be the coupling's doing.", "The moments vanish in a run with spin–orbit coupling, so the magnetic order that is given may exist only without it."]}}